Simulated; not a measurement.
{"formula": "LaPtSn3", "space_group": "P2_1/m", "property": "orbital make-up of the electronic states", "method": {"name": "r²SCAN, with Löwdin's projections of the states", "program": "our DFT code", "known_error": "In our tests on 61 crystals, our DFT code and VASP agreed within 0.05 eV on a centre and 1 point on a share nine times in ten, but another choice of orbitals often changes a share by 10 to 60% of itself, and typically moves a centre by 0.1 eV, or by 0.3 for an early metal's d and 0.7 for a metal's p."}, "notes": ["Our DFT code projects the states on free atoms' orbitals, made orthogonal by Löwdin's method, and our own script averages over energy, so counts and shares are approximate.", "A shell's centre is the mean energy of the middle 80% of its filled states, over all its element's atoms, and its marks are the means around their 10% and 90% points. Its count includes its share of the bonds, so a formally empty shell has one too.", "Energies are from the Fermi level, and states are counted down to −12 eV, or −17 for La 5d, Sn 5s and Sn 5p. A shell may have gaps between its marks, so its centre is a mean and needn't be a level. Weight in a distant band can pull a mark far out, and the centre too.", "Densities of states are of both spins, and are converged to about 5%, except beside narrow peaks and in dips. Those at the Fermi level are averaged over about 0.1 eV, so beside a steep edge they take in its tail.", "The rest of the states lies in shells that aren't named, such as most elements' outer s, or in no orbital, as between the atoms. Most metals' empty p shells aren't projected on, so their neighbours' counts and shares take in part of that weight.", "The d shell of La is wide enough to take in part of the neighbours' states, so its weight in the filled states and at the Fermi level can be too high.", "The f shell of La is empty in the free atom, so its count is mixed in from other states, and its weight in the filled states and at the Fermi level depends much on the projection.", "These states are calculated without spin–orbit coupling, which would split Pt 5d and Sn 5p.", "The remaining notes are on the crystal's structure and ground state.", "r²SCAN puts grey tin, the reference for Sn, about 0.1 eV per atom too far below white tin, the metal (against the real difference in Mehl et al., arXiv:2010.07168). So a metal's formation energy can be about 0.1 eV too high for each Sn atom, as our fit to measured intermetallics also finds, with a wide scatter. That changes its energy above the hull only where elemental Sn is a competing phase."], "caution": "The crystal's structure or ground state is in some doubt; see the notes after the results.", "structure": {"cell": {"a": 6.03, "b": 6.809, "c": 6.242, "beta": 92.42}, "sites": [["La", "2e", 0.1333, 0.25, 0.3311], ["Pt", "2e", 0.6519, 0.25, 0.5286], ["Sn", "2e", 0.9526, 0.25, 0.8446], ["Sn", "4f", 0.3811, 0.0204, 0.7834]], "relaxed_in": "r²SCAN", "starting_structure": "a calculated one from the Alexandria database"}, "values": {"filled_shells": {"La 5d": {"electrons_per_atom": 2.1, "centre_eV": -2.75, "lower_mark_eV": -7.6, "upper_mark_eV": -0.6}, "La 4f": {"electrons_per_atom": 0.2, "centre_eV": -1.73, "lower_mark_eV": -4.9, "upper_mark_eV": -0.2}, "Pt 5d": {"electrons_per_atom": 9.0, "centre_eV": -3.78, "lower_mark_eV": -5.2, "upper_mark_eV": -2.2}, "Sn 5s": {"electrons_per_atom": 1.5, "centre_eV": -7.46, "lower_mark_eV": -9.9, "upper_mark_eV": -2.5}, "Sn 5p": {"electrons_per_atom": 2.6, "centre_eV": -3.16, "lower_mark_eV": -7.2, "upper_mark_eV": -0.8}}, "states_at_the_fermi_level_per_eV_per_atom": 0.33, "mean_states_per_eV_per_atom_in_ranges_from_the_fermi_level": {"−1.5 to 0 eV": 0.47, "−0.3 to 0 eV": 0.34, "0 to 0.3 eV": 0.33, "0 to 1.5 eV": 0.62}, "shares_at_the_fermi_level_percent": {"Sn 5p": 47, "La 5d": 19, "Pt 5d": 11, "Sn 5s": 9, "La 4f": 7, "the rest": 7}, "states_at_the_fermi_level_per_eV_per_atom_of_its_element": {"La 5d": 0.32, "La 4f": 0.11, "Pt 5d": 0.18, "Sn 5s": 0.052, "Sn 5p": 0.26}}, "ground_state": {"method": "r²SCAN", "program": "our DFT code", "energy_above_hull_meV_per_atom": 63, "magnetic_order": "none"}, "notes_on_the_results": {"notes": ["Within 1.5 eV of the Fermi level the density of states, per eV and atom and averaged over about 0.1 eV, is highest (1.12) at the upper end of that range. Within 1.5 eV of the Fermi level it is lowest (0.30) at +0.25 eV.", "The remaining notes are on the crystal's structure and ground state.", "Another structure of this formula, one from Alexandria in space group Cmmm, lies 52 meV per atom below the crystal."]}, "run_times": {"this_property": ["Our DFT code, r²SCAN single point with density of states (10 atoms, 180 k-points, 1,210-point k-mesh for the density of states): 70 s on 16 vCPUs (Intel Xeon)."]}}